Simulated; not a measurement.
{"formula": "NiI2F2", "space_group": "Cmmm", "property": "plasma frequency and Fermi velocity", "method": {"name": "r²SCAN+U+rVV10 (U = 2.4 eV on Ni)", "program": "The DFT code and BoltzTraP2 26.3.1", "known_error": "In our tests on 28 metals, its plasma frequencies missed the measured ones by 13% in the median and were mostly too high, most of all in the magnets Fe and FeSn, at 1.7 and 2.6 times the measured."}, "notes": ["BoltzTraP2 interpolated the bands from 322 irreducible k-points. The sums over the Fermi surface are at 300 K, without spin–orbit coupling. The plasma frequency is Drude's, unscreened. All electrons are taken to have one mean free path λ, which isn't calculated. Correlations that make electrons heavier are left out.", "These figures depend on the U, and this method can leave a real Mott insulator metallic.", "These are the figures of the magnetic order that is given, and can change much with that order.", "The remaining notes are on the crystal's structure and ground state.", "r²SCAN+U+rVV10 can choose the wrong magnetic order, or give one to a crystal that really has none."], "caution": "The crystal's structure or ground state is in some doubt; see the notes after the results.", "structure": {"cell": {"a": 6.277, "b": 7.861, "c": 3.976}, "sites": [["Ni", "2a", 0, 0, 0], ["I", "4j", 0, 0.2474, 0.5], ["F", "4g", 0.2876, 0, 0]], "relaxed_in": "r²SCAN+U+rVV10 (U = 2.4 eV on Ni)", "starting_structure": "a calculated one from the Open Quantum Materials Database"}, "values": {"plasma_frequency_eV": 4.53, "rms_fermi_velocity_1e5_m_per_s": 5.09, "resistivity_times_mean_free_path_1e-16_ohm_m2": 16.3, "lowest_plasma_frequency_eV": 2.25, "highest_plasma_frequency_eV": 7.16, "resistivity_times_mean_free_path_along_best_axis_1e-16_ohm_m2": 8.34, "resistivity_times_mean_free_path_along_worst_axis_1e-16_ohm_m2": 32.0, "spin_polarisation_of_current_percent": -6}, "ground_state": {"method": "r²SCAN+U+rVV10", "program": "dft", "energy_above_hull_meV_per_atom": 492, "magnetic_order": "ferromagnetic"}, "notes_on_the_results": {"notes": ["The plasma frequency is 7.16 eV along a, 2.28 along b and 2.25 along c, with a root mean square of 4.53.", "The resistivity times λ is 8.34 × 10⁻¹⁶ Ω m² along a, 30.6 along c and 32.0 along b, with a harmonic mean of 16.3.", "The mean plasma frequency is 3.10 eV for the majority spin and 3.30 eV for the minority spin, which add in squares. In these sums the two spins have 0.55 and 0.05 states per eV and atom, with root-mean-square velocities of 3.63 and 13.4 × 10⁵ m/s. With one relaxation time, the current's spin polarisation is 6%, in favour of the minority spin.", "The remaining notes are on the crystal's structure and ground state.", "The crystal comes out as a metal with its U, which suits insulators: a U favours moments, and an order of charges or orbitals that would open a gap can be missed."]}, "run_times": {"this_property": ["r²SCAN+U+rVV10 single point with band energies, 3 runs (5 atoms, 1,024 k-points, spin-polarised): from 20 s (bands at 137 k-points) to 26 s (bands at 320 k-points) on 16 vCPUs (Intel Xeon), summing to 69 s.", "BoltzTraP2, band interpolation and Boltzmann transport, 2 runs (5 atoms, 5 bands): 13 s (322 irreducible k-points) and 15 s (137 irreducible k-points) on 4 vCPUs (Intel Xeon).", "Together these used 20 vCPU-minutes."]}}